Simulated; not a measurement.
{"material": "amorphous Ge₁₄As₁₂Se₇₄", "family": "selector and phase-change alloys", "design": {"base": "Se", "second": "Ge", "second_percent": 14, "third": "As", "third_percent": 12, "fourth": null, "fourth_percent": 0}, "nominal_atomic_percent": {"As": 12.0, "Ge": 14.0, "Se": 74.0}, "method": "One cell of this glass, which learned potentials quenched from the melt and DFT then relaxed. One cell's values scatter about the glass's. The melts were cooled under a load, which was chosen to bring six trial glasses near their measured densities. So fast a quench leaves more disorder than a real glass has, and the composition may really crystallise or unmix. VASP then calculated the cells in r²SCAN+rVV10 at one k-point, without spin. A cell counts as relaxed if no force is over 0.15 eV/Å. A learned potential proposes how the ions follow a strain or a field, and directions in which it slides are pinned. That can leave one cell's modulus a fifth too high. The moduli are Voigt's averages, an upper bound. Neighbours are counted within 0.4 Å of the sum of their covalent radii but not across four-membered rings, and their means are over the atoms. The mean bond length averages each kind of bond's median. The formation energy is from the elements' crystals and molecules, whose runs had their own cutoff and k-meshes, with no correction. The electrons' responses are plain r²SCAN's. The spectrum is of independent electrons on a finer mesh, with the empty bands raised by HSE06's shift. Tauc's line is fitted where α is 100,000 to 400,000 per cm. The index is at 1550 nm, from that spectrum alone. The index leaves out the defects' absorption, below the Tauc gap or under 0.25 eV in r²SCAN. A nearly gapless cell's index can be a fifth from the others'.", "check_against_measurements": {"summary": "Against measurements on chalcogenide films and glasses, this method's mean error, and its root-mean-square error in a change, were: density 3% low and 4% (32 cases, and 1 with no value); Young's modulus 14% low and 20% (32 cases); index 7% high and 11% (18 cases); dielectric constant κ 4% high and 24% (8 cases, and 2 with no value); Tauc gap 22% low and 29% (27 cases). Over amorphous materials of all sorts, they were 1% high and 2% for 50 bond lengths, and 1% high and 13% for 53 coordination numbers. Between like materials the Tauc gap did no better than predicting no change. There were too few cases to judge dielectric constant κ. No formation energy or thermal conductivity was compared.", "properties": {"density": {"bar": "met", "least_change_taken_as_resolved": "10%"}, "Young's modulus": {"bar": "missed, with an error in a change of 20%, against a bar of 13% and 44% for predicting no change", "least_change_taken_as_resolved": "22%"}, "refractive index": {"bar": "missed, with an error in a change of 11%, against a bar of 3.5% and 22% for predicting no change", "least_change_taken_as_resolved": "13%"}, "mean bond length": {"bar": "missed, with an error in a change of 2.7% among films, against a bar of 2% and 22% for predicting no change", "least_change_taken_as_resolved": "4%"}, "mean coordination number": {"bar": "missed, with an error in a change of 13% (15% among films), against a bar of 10% and 69% for predicting no change", "least_change_taken_as_resolved": "17%"}}, "failed": {"Tauc gap, between like materials": "an error in a change of 29%, against a bar of 9% and 24% for predicting no change"}}, "atoms_in_the_cell": {"As": 12, "Ge": 14, "Se": 74}, "density_g_per_cm3": 4.258, "youngs_modulus_gpa": 16.955, "mean_coordination": 2.4, "mean_bond_length_angstrom": 2.387, "formation_energy_ev_per_atom": -0.084, "bulk_modulus_gpa": 13.521, "shear_modulus_gpa": 6.566, "failures": [], "structure_from_the_learned_potential": {"cubic_cell_side_angstrom": 14.546, "positions_angstrom": {"As": [[9.415, 5.681, 1.627], [4.585, 1.735, 11.177], [5.76, 0.304, 5.999], [12.109, 0.658, 10.256], [13.828, 7.131, 9.094], [6.542, 10.814, 4.24], [8.613, 9.259, 11.633], [10.053, 14.478, 0.231], [0.501, 6.804, 5.64], [3.235, 10.525, 12.563], [8.714, 7.124, 9.078], [7.458, 14.147, 12.059]], "Ge": [[12.559, 1.304, 3.823], [13.25, 1.553, 0.251], [5.851, 5.139, 0.394], [3.074, 1.841, 3.568], [12.395, 5.161, 14.127], [1.805, 7.134, 11.489], [11.261, 4.317, 5.749], [11.248, 7.363, 6.775], [1.209, 1.198, 10.338], [3.568, 4.445, 5.534], [6.47, 8.203, 2.416], [12.536, 12.723, 3.775], [2.017, 12.381, 9.783], [4.681, 7.514, 12.571]], "Se": [[4.738, 6.685, 1.839], [5.997, 14.266, 3.656], [0.904, 14.438, 12.291], [12.253, 9.082, 3.161], [2.156, 1.194, 5.698], [1.448, 10.751, 8.13], [5.216, 1.811, 13.512], [0.314, 5.262, 11.464], [6.615, 6.197, 12.959], [2.253, 8.482, 5.742], [12.767, 11.642, 5.891], [8.071, 5.373, 5.352], [5.435, 9.694, 13.087], [11.31, 13.687, 8.528], [4.888, 3.321, 3.93], [8.642, 2.091, 9.289], [10.332, 7.778, 10.802], [5.205, 12.829, 7.225], [13.198, 13.627, 7.06], [0.433, 8.822, 10.474], [7.651, 4.025, 1.418], [2.978, 2.838, 7.176], [4.072, 3.602, 14.513], [9.194, 3.343, 5.058], [1.074, 11.088, 0.806], [13.841, 1.941, 9.138], [7.016, 8.635, 9.918], [2.527, 2.98, 11.163], [1.092, 1.473, 0.431], [12.591, 3.001, 13.036], [8.903, 11.427, 4.238], [9.277, 12.202, 0.172], [2.779, 9.102, 3.572], [8.726, 12.287, 6.401], [10.158, 5.898, 13.898], [6.677, 4.825, 7.234], [2.597, 7.259, 13.73], [1.303, 2.903, 2.332], [11.317, 5.274, 7.951], [9.28, 8.571, 7.218], [12.161, 11.144, 1.988], [10.876, 2.662, 9.587], [7.131, 12.968, 14.139], [1.496, 11.126, 3.069], [13.245, 5.601, 1.846], [14.332, 14.293, 3.505], [3.956, 11.641, 5.688], [6.041, 10.486, 1.904], [9.682, 11.195, 10.634], [6.538, 8.443, 4.754], [13.031, 2.733, 5.679], [8.54, 7.915, 1.337], [2.479, 14.482, 8.799], [12.063, 2.685, 1.958], [7.809, 12.532, 10.283], [4.791, 6.1, 6.703], [8.169, 0.024, 6.185], [3.882, 7.155, 10.361], [3.882, 14.388, 2.588], [4.072, 12.029, 10.907], [0.118, 12.5, 11.228], [14.019, 7.824, 2.085], [1.759, 5.244, 4.25], [13.093, 8.732, 7.424], [12.384, 13.912, 14.442], [2.921, 12.16, 14.304], [10.754, 14.307, 3.839], [5.595, 3.733, 10.226], [7.765, 3.568, 10.978], [11.441, 6.424, 4.589], [1.083, 6.032, 7.851], [13.286, 6.661, 12.532], [1.711, 12.094, 6.218], [9.606, 0.529, 12.45]]}}, "structure_relaxed_by_dft": {"cubic_cell_side_angstrom": 14.464, "positions_angstrom": {"As": [[9.357, 5.568, 1.632], [4.538, 1.682, 11.098], [5.699, 0.254, 6.029], [12.022, 0.625, 9.81], [13.778, 7.137, 9.116], [6.53, 10.715, 4.256], [8.669, 9.451, 11.444], [9.922, 14.387, 0.209], [0.575, 6.827, 5.683], [3.281, 10.589, 12.545], [8.753, 7.098, 9.071], [7.361, 14.131, 12.0]], "Ge": [[12.557, 1.283, 3.853], [13.209, 1.499, 0.288], [5.804, 5.086, 0.352], [3.094, 1.801, 3.583], [12.417, 5.062, 14.079], [1.823, 7.201, 11.488], [11.286, 4.282, 5.763], [11.278, 7.341, 6.758], [1.043, 1.233, 10.346], [3.58, 4.394, 5.584], [6.429, 8.095, 2.421], [12.441, 12.588, 3.659], [1.886, 12.276, 9.806], [4.725, 7.554, 12.498]], "Se": [[4.698, 6.579, 1.858], [5.934, 14.082, 3.679], [0.782, 14.347, 12.287], [11.942, 8.992, 2.782], [2.049, 1.237, 5.682], [1.45, 10.609, 8.156], [5.158, 1.749, 13.45], [0.373, 5.301, 11.388], [6.633, 6.202, 12.898], [2.412, 8.414, 5.704], [12.416, 11.293, 5.672], [8.02, 5.28, 5.216], [5.509, 9.737, 12.982], [11.285, 14.374, 7.644], [4.894, 3.292, 3.938], [8.394, 2.01, 9.293], [10.363, 7.881, 10.751], [5.154, 12.715, 7.273], [13.158, 13.002, 7.069], [0.394, 8.872, 10.523], [7.589, 3.93, 1.363], [3.062, 2.735, 7.199], [4.01, 3.567, 14.376], [9.227, 3.28, 5.066], [1.076, 11.095, 0.784], [13.704, 2.346, 9.298], [7.015, 8.582, 9.881], [2.502, 2.94, 11.104], [1.127, 1.27, 0.521], [12.716, 2.953, 12.95], [8.87, 11.361, 4.221], [9.101, 12.124, 0.249], [2.746, 9.006, 3.493], [8.68, 12.199, 6.401], [10.165, 5.779, 13.844], [6.744, 4.812, 7.216], [2.658, 7.306, 13.712], [1.295, 2.805, 2.347], [11.36, 5.266, 7.966], [9.27, 8.513, 7.175], [12.078, 11.109, 1.763], [10.654, 2.608, 9.495], [7.003, 13.005, 14.128], [1.423, 11.04, 3.063], [13.32, 5.599, 1.829], [14.276, 14.144, 3.523], [3.955, 11.508, 5.698], [6.015, 10.384, 1.912], [9.549, 11.336, 10.2], [6.53, 8.32, 4.755], [13.104, 2.743, 5.655], [8.489, 7.806, 1.323], [1.941, 14.332, 8.644], [12.067, 2.687, 1.984], [7.547, 12.52, 10.178], [4.829, 6.052, 6.746], [8.124, 0.005, 6.197], [3.864, 7.234, 10.297], [3.823, 14.223, 2.617], [4.01, 12.131, 10.863], [0.05, 12.324, 11.331], [13.92, 7.857, 1.915], [1.734, 5.174, 4.33], [13.096, 8.744, 7.435], [12.265, 13.809, 14.381], [2.99, 12.164, 14.328], [10.711, 14.242, 3.829], [5.513, 3.743, 10.244], [7.682, 3.545, 11.002], [11.528, 6.375, 4.597], [1.123, 6.028, 7.889], [13.191, 6.618, 12.473], [1.732, 11.997, 6.258], [9.588, 0.364, 12.292]]}}, "run_times": ["melt and quench on a learned NEP in LAMMPS, and an anneal on PET-MAD-S 1.6, 6 runs (100 atoms): 1,233 to 1,340 s each on 4 vCPUs (AMD EPYC).", "r²SCAN+rVV10 relaxation in VASP, 6 runs (100 atoms): 442 to 1,798 s each on 16 vCPUs (AMD EPYC).", "r²SCAN response to a field in VASP, 4 runs (100 atoms): 1,098 to 2,883 s each on 16 vCPUs (AMD EPYC, Intel Xeon).", "r²SCAN+rVV10 force constants in VASP, 4 runs (100 atoms): 440 to 1,002 s each on 16 vCPUs (AMD EPYC, Intel Xeon).", "r²SCAN+rVV10 elastic constants in VASP, 6 runs (100 atoms): 773 to 1,480 s each on 16 vCPUs (AMD EPYC, Intel Xeon).", "HSE06 levels in VASP, 4 runs (100 atoms): 213 to 289 s each on 16 vCPUs (AMD EPYC).", "r²SCAN optical spectrum in VASP, 4 runs (100 atoms): 428 to 770 s each on 16 vCPUs (AMD EPYC, Intel Xeon)."]}